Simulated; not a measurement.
{"property": "capture of carriers at a defect's level", "host": "β-Ga₂O₃", "formula": "Ga2O3", "space_group": "C2/m", "defect": "Co on a site of Ga", "symbol": "Co_Ga", "level": "(0/-1)", "lies_on": "site 2 of Ga's 2 kinds (6 O at a mean 2.00 Å in the crystal)", "method": "Every value is calculated by DFT, and not measured, in our plane-wave PAW DFT code. Each is under its method's name: the screened hybrid HSE06; DD-r²SCAN, which is r²SCAN with a share of 1/ε∞ = 0.265 of unscreened exact exchange; the middle-range hybrid HISS; or plain r²SCAN, whose gap is too narrow. The cell has 170 sites, on r²SCAN's lattice, with one mean-value k-point and smooth cutoffs centred on 510 eV (HSE06 and HISS) and 540 eV (DD-r²SCAN and r²SCAN). Each charge's start came from a search of many sites, shapes and spins in r²SCAN and HSE06. HSE06 relaxed those starts. To find two states that a downhill path joins, one charge's structure is then given the other charge and relaxed. Each method relaxed both states at those spins, and followed each along the line through the minima, with closed shells kept unpolarised. Lower electronic states were searched for at both minima's structures, and not at the other points. The points take a looser SCF tolerance than the default, which moved a test's energy by under 0.2 meV. Where the carrier leaves its orbital on the defect, the difference of the two curves is extended as a straight line. Levels have Kumagai and Oba's correction (Phys. Rev. B 89, 195205), and count from that method's own band edges. The ions beyond the cell are added, as a second vibration that a point charge displaces, to the relaxation energies, Huang–Rhys factors, light, barriers and cross-sections. Cross-sections follow Alkauskas, Yan and Van de Walle (Phys. Rev. B 90, 075202), on each method's anharmonic curves. All take HSE06's electron–phonon coupling with the bands within 26 meV of the edge, uncorrected for the cell's charge, and a point charge's Sommerfeld factor at HSE06's harmonic mean mass. That analysis is by our own code. There is no spin–orbit coupling, dispersion term, vibrational entropy or narrowing of the gap by vibrations.", "lab_check": {"result": "This kind missed most of the marks that were set before it was compared with measurements. Only its levels passed. The figures are HSE06's, mostly for Si, Ge and GaN, and no gate oxide or silicon nitride was checked.", "levels": "Passed in HSE06 and DD-r²SCAN, and missed in the other two. 55 of 57 were found, and missed by 0.13 eV on average (10% of the gap), and by up to 0.67. DD-r²SCAN's missed by 0.13, HISS's by 0.18 and r²SCAN's by 0.28. Differences within a host missed by 0.14 eV, which is 90% of their mean size, though those over 0.2 eV had the right sign in 93% of pairs. The only three in oxides (Ga₂O₃ and ZnO) were all about 0.4 eV too shallow (34 to 71% of their depth). HSE06's gaps of GaN and AlN are 8% too narrow, and the other hybrids' 5 to 16% too wide. Oxides' gaps may be further off.", "relaxation_energies": "Missed. 20 were too large by 0.17 eV on average (53% of the measured mean), as an offset and not a factor, and the other hybrids' were larger still. In GaN about 0.07 eV of that comes from how the measured ones are defined. Changes within a host were good to 28%, and those over 0.1 eV had the right sign in 96% of pairs. Ten phonon energies were 37% too low, largely as they leave out the ions beyond the cell.", "light": "Missed. All 16 energies were too low, by 0.45 eV on average (17%; DD-r²SCAN's missed by 12% and HISS's by 11%) and by up to 1.3 in ZnO, though changes over 0.2 eV within a host all had the right sign. Ten widths in GaN were within 11% on average, but their order was unreliable.", "cross_sections": "Missed badly. 30 of 44 got a value. The 16 that release under three times their relaxation energy were off by a median factor of 10, and by up to 10⁵. The other 14 were off by a median factor of about 6,000, and by up to 10¹⁰ or more, nearly all too low, as were all 7 at attractive centres.", "barriers": "Missed. The cross-sections' own had a value for only 11, which missed by 0.02 eV on average, or as much as their size. Of the 16 classical barriers on the curves, 8 were under 0.1 eV, and the rest were 0.12 to 2.3 eV. So a high barrier or a small cross-section here doesn't show that the real capture is slow."}, "known_error": "A random sample, of 69 levels of 25 defects, was repeated in HSE06 in a cell about twice as large, at one k-point. In gaps over 2 eV the levels moved by 0.3% of the gap on average, the relaxation energies by 1.5% of their mean and the barriers by 5% of theirs. In narrower gaps those were 1.3%, 7% and 27%, the last mostly in a few cases. Cross-sections typically moved under twofold, but at worst by over 10⁵ (in Ge). By the later, fuller set of those repeats, about one in nine distances between the minima, and one in seven Huang–Rhys factors, moved by 10% or more. Searching 26 crossings in all coordinates changed their barriers by about 20% of their mean, and lowered 5 by over 0.1 eV. In a small cell, VASP's HSE06 repeated 172 sums of the two relaxation energies to 0.3% of their mean in the wider gaps, and to 0.5% in the narrower. In one more it ended in another electronic state, and was 55% higher. A barrier that rests on an extended curve is rough. Searching 47 defects again, with three times the random moves, found a state that was over 0.1 eV lower at 5 of their 154 stable charges (3%), all in oxides.", "definitions": "Q is the mass-weighted distance along the straight line from the higher charge's minimum (x = 0) to the lower's (x = 1). A charge's relaxation energy is its energy at the other's structure above its own minimum. Its phonon energy is from the cell's curvature along Q about that minimum, and its Huang–Rhys factor counts the phonons in its relaxation. A barrier on the curves is the least classical energy at which the two states meet, with the carrier at its band's edge. Tunnelling or a crossing off the line can make a real activation energy far lower, and a repulsive centre's field adds to it. Marcus's is (released − λ)²/4λ, for the mean relaxation energy λ, where the two are within twofold. A capture is inverted if it releases more than the final charge's relaxation energy. Light's energies are vertical ones, between the level and that band's edge. They're given where they lie in the gap and both charges keep the carrier on the defect, and don't show that it glows. A width is at half height, for a Gaussian. It takes one vibration along the line for all those in the cell, and so is narrower than they would give wherever soft and stiff ones both take part. A cross-section is for direct capture by many phonons alone, into one final structure, and is the coefficient over √(3kT/m), with the density-of-states mass. It leaves out capture through excited or hydrogen-like states, other vibrations, Auger capture and light, so a real one can be far larger. The carrier is taken to be in its band, though many oxides trap holes by themselves. A host's atom between the sites, with an empty site beside it, has sometimes just swung aside by about 1 Å, with its bonds whole. A small v is a vacancy.", "notes_with_values_in_HSE06_unless_they_name_another_method": ["In this host HSE06 traps a hole with no defect, about 0.24 eV from its band's edge. So a defect binds one only by as much as its level is deeper than that.", "Some of these results are doubtful; see the notes after them."], "band_gap_eV": {"HSE06": 4.21, "DD-r²SCAN": 5.54, "HISS": 5.39, "r²SCAN": 3.02}, "level_above_valence_band_eV": {"HSE06": 2.17, "DD-r²SCAN": 2.52, "HISS": 2.47, "r²SCAN": 1.81}, "distance_between_the_minima_u½Å": {"HSE06": 1.91, "DD-r²SCAN": 1.86, "HISS": 2.01, "r²SCAN": 1.76}, "longest_move_of_an_atom_Å": {"HSE06": 0.2, "DD-r²SCAN": 0.17, "HISS": 0.21, "r²SCAN": 0.16}, "part_of_each_relaxation_energy_from_ions_beyond_the_cell_eV": 0.3, "states": [{"charge": 0, "net_spin_μB": 2, "structure_in_HSE06": "One Co lies on a 6-fold site of Ga, with 6 O at 1.90 to 2.15 Å.", "relaxation_energy_eV": {"HSE06": 1.15, "DD-r²SCAN": 1.15, "HISS": 1.3, "r²SCAN": 0.97}, "phonon_energy_meV": {"HSE06": 49, "DD-r²SCAN": 49, "HISS": 50, "r²SCAN": 46}, "Huang_Rhys_factor": {"HSE06": 21.0, "DD-r²SCAN": 21.0, "HISS": 24.0, "r²SCAN": 18.0}}, {"charge": -1, "net_spin_μB": 3, "structure_in_HSE06": "One Co lies on a 6-fold site of Ga, with 6 O at 2.00 to 2.18 Å.", "relaxation_energy_eV": {"HSE06": 1.23, "DD-r²SCAN": 1.25, "HISS": 1.39, "r²SCAN": 1.04}, "phonon_energy_meV": {"HSE06": 44, "DD-r²SCAN": 46, "HISS": 45, "r²SCAN": 43}, "Huang_Rhys_factor": {"HSE06": 25.0, "DD-r²SCAN": 25.0, "HISS": 28.0, "r²SCAN": 21.0}}], "electron_capture": {"reaction": "Co_Ga(0) + e⁻ → Co_Ga(-1)", "centre": "neutral", "energy_released_eV": {"HSE06": 2.04, "DD-r²SCAN": 3.02, "HISS": 2.92, "r²SCAN": 1.21}, "barrier_on_the_curves_eV": {"r²SCAN": 0.01}, "Marcus's_barrier_eV": {"HSE06": 0.15, "DD-r²SCAN": 0.69, "HISS": 0.46, "r²SCAN": 0.01}, "emitted_light_eV": {"HSE06": 0.8, "DD-r²SCAN": 1.77, "HISS": 1.53, "r²SCAN": 0.17}, "its_width_at_0_K_eV": {"HSE06": 0.62, "DD-r²SCAN": 0.64, "HISS": 0.66}, "absorbed_light_that_frees_the_carrier_eV": {"HSE06": 3.19, "DD-r²SCAN": 4.17, "HISS": 4.21, "r²SCAN": 2.18}, "doubts_on_the_cross_section": "The coupling along the line is very weak, as it is where symmetry forbids it, so other vibrations, or a band just past the edge, may carry the capture. The coupling is that of one of several orbitals of nearly the same energy, so the carrier's own may differ. With the coupling at Co_Ga(0) instead, HSE06 gives 5.8e-20 cm².", "direct_multiphonon_cross_section_at_300_K_cm²": {"HSE06": 9e-19, "DD-r²SCAN": 8.1e-23, "HISS": 2.2e-21, "r²SCAN": 1.4e-17}, "its_range_among_the_hybrids_in_decades": 4.0, "in_HSE06": {"coupling_eV_per_u½Å": 0.0021, "coupling_taken_at": "Co_Ga(-1)", "Sommerfeld_factor_at_300_K": 1.0, "coefficient_at_300_K_cm³_per_s": 2e-11, "cross_section_cm²": {"150 K": 7.7e-19, "450 K": 1.2e-18}, "its_activation_energy_near_300_K_eV": 0.02}}, "hole_capture": {"reaction": "Co_Ga(-1) + h⁺ → Co_Ga(0)", "centre": "attractive", "energy_released_eV": {"HSE06": 2.17, "DD-r²SCAN": 2.52, "HISS": 2.47, "r²SCAN": 1.81}, "barrier_rests_on_an_extended_curve_in": "HSE06, DD-r²SCAN, HISS and r²SCAN", "Marcus's_barrier_eV": {"HSE06": 0.2, "DD-r²SCAN": 0.36, "HISS": 0.24, "r²SCAN": 0.16}, "emitted_light_eV": {"HSE06": 1.02, "DD-r²SCAN": 1.37, "HISS": 1.18, "r²SCAN": 0.85}, "its_width_at_0_K_eV": {"HSE06": 0.56, "DD-r²SCAN": 0.56, "HISS": 0.58, "r²SCAN": 0.51}, "absorbed_light_that_frees_the_carrier_eV": {"HSE06": 3.4, "DD-r²SCAN": 3.77, "HISS": 3.86, "r²SCAN": 2.85}, "doubts_on_the_cross_section": "An attractive centre often captures much faster through its hydrogen-like states.", "direct_multiphonon_cross_section_at_300_K_cm²": {"HSE06": 1.5e-16, "DD-r²SCAN": 2.3e-18, "HISS": 2.6e-17, "r²SCAN": 3.6e-16}, "its_range_among_the_hybrids_in_decades": 1.8, "in_HSE06": {"coupling_eV_per_u½Å": 0.0088, "coupling_taken_at": "Co_Ga(0)", "Sommerfeld_factor_at_300_K": 28.0, "coefficient_at_300_K_cm³_per_s": 8.8e-10, "cross_section_cm²": {"150 K": 1.1e-16, "450 K": 2.7e-16}, "its_activation_energy_near_300_K_eV": 0.03}}, "agreement_between_methods": {"the_level_lies": {"in the gap's upper half": "HSE06 and r²SCAN", "in the gap's lower half": "DD-r²SCAN and HISS"}, "the_lower_barrier_on_the_curves_is": {"the electron's": "HSE06 and r²SCAN", "the hole's": "DD-r²SCAN and HISS"}, "the_electron's_capture_is": {"inverted": "HSE06, DD-r²SCAN, HISS and r²SCAN"}, "the_hole's_capture_is": {"inverted": "HSE06, DD-r²SCAN, HISS and r²SCAN"}, "range_of_λ_among_the_hybrids_as_percent_of_its_mean": 12}, "atoms_in_HSE06": {"orbital_that_takes_the_carrier": "By Löwdin's projections at x = 0.5 and one k-point, which can make like atoms differ, it has 51% on Co1 (mostly d), 15% on O2 (mostly p), 11% on O4 (mostly p), 8% on O3 (mostly p) and 7% on O1 (mostly p), and 0% on the half of the atoms that is furthest from the defect.", "bonds_and_near_distances_that_change_most_Å_from_0_to_-1": ["O4–Co1 1.967 → 2.179", "O2–Co1 1.901 → 2.049", "O3–Co1 1.952 → 2.093", "O1–Co1 1.900 → 2.003", "Ga1–O4 2.108 → 2.020", "O3–Ga2 2.103 → 2.027"], "columns": "atom | place at x = 0, in Å from the defect's middle | move to x = 1, in Å | moments at x = 0 and 1, in μB | Bader charges likewise", "nearest_atoms": ["Co1 | 0.00 0.00 0.00 | 0.01 -0.02 -0.05 | 1.85 2.69 | 1.67 1.41", "O1 | -1.86 -0.02 -0.37 | -0.10 0.00 -0.03 | 0.04 0.05 | -1.27 -1.33", "O2 | 0.32 -1.48 -1.15 | 0.09 -0.16 -0.09 | -0.05 0.05 | -1.24 -1.34", "O3 | 1.85 -0.03 0.63 | 0.11 0.01 0.08 | 0.01 0.04 | -1.28 -1.34", "O4 | -0.16 1.46 1.31 | 0.02 0.15 0.09 | -0.04 0.03 | -1.27 -1.34", "O5 | 0.38 1.55 -1.23 | 0.04 0.04 -0.01 | 0.10 0.04 | -1.30 -1.34", "O6 | -0.16 -1.61 1.41 | 0.01 -0.03 -0.01 | 0.06 0.03 | -1.33 -1.34", "Ga1 | 0.02 3.03 -0.09 | -0.01 -0.02 0.03 | 0.00 0.00 | 2.05 2.05", "Ga2 | 1.71 -1.56 2.07 | 0.01 0.03 -0.02 | 0.00 0.00 | 2.05 2.05"]}, "curves_in_HSE06": {"columns": "x | Q in u½Å | the cell's energy in eV above its own minimum, of Co_Ga(0) | of Co_Ga(-1). Brackets mark a point that the curve leaves out, as one charge's electrons are changing their state there or before it, and a dash one that wasn't obtained.", "points": ["-1.40 | -2.67 | 2.631 | –", "-1.06 | -2.03 | 1.427 | (4.114)", "-0.73 | -1.39 | 0.625 | 3.042", "-0.38 | -0.73 | 0.161 | 1.866", "0.00 | 0.00 | 0.000 | 0.934", "0.25 | 0.48 | 0.061 | 0.511", "0.50 | 0.95 | 0.234 | 0.221", "0.75 | 1.43 | 0.504 | 0.054", "1.00 | 1.91 | 0.857 | 0.000", "1.40 | 2.67 | (1.461) | 0.129", "1.87 | 3.57 | – | 0.582", "2.37 | 4.52 | – | 1.381", "2.92 | 5.57 | – | 2.579"]}, "host_crystal": {"primitive_cell_Å": ["0.0000 3.0398 0.0000", "-1.3888 0.0000 5.6410", "6.1283 -1.5199 0.0022"], "supercell_matrix": [[-2, -2, -1], [-4, 1, 0], [1, -1, -2]], "nearest_image_Å": 12.6, "means_over_directions_in_r²SCAN": {"optical_permittivity": 3.78, "static_permittivity": 11.0, "mean_longitudinal_optical_phonon_meV": 80}, "masses_of_one_band_and_valley_in_HSE06": {"electron": {"density_of_states": 0.27, "harmonic_mean": 0.27}, "hole": {"density_of_states": 3.7, "harmonic_mean": 3.6}}}, "notes_on_the_results": {"notes_with_values_in_HSE06_unless_they_name_another_method": ["This Co_Ga(0) lies 0.33 eV above the lowest that was found at that charge, which has a net spin of 0 μB against this one's 2. The level between the two charges' lowest states is at 2.50 eV from the valence band's edge.", "At its own structure Co_Ga(0) has a lower electronic state than the one whose values are given: by 0.14 eV in HSE06 (net spin 4 μB), 0.44 eV in DD-r²SCAN (net spin 4 μB), 0.13 eV in HISS (net spin 0 μB) and 0.34 eV in r²SCAN (net spin 0 μB).", "At the other charge's structure Co_Ga(0) has a lower electronic state than the one whose values are given: by 0.56 eV in HSE06 (net spin 4 μB), 0.71 eV in DD-r²SCAN (net spin 4 μB), 0.58 eV in HISS (net spin 4 μB) and 0.33 eV in r²SCAN (net spin 4 μB).", "One carrier changes the net spin by only 1 μB, so no single capture joins the two charges' lowest states."]}, "run_times": ["HSE06 relaxation and search for lower electronic states in our DFT code, 4 runs (170 atoms): 65 to 121 s each on one H100.", "HSE06 in our DFT code: both charges' relaxations, the points of both curves, and the searches for lower electronic states (170 atoms): 433 s on one H100.", "HSE06 relaxation of the perfect supercell, and band edges in the primitive cell, in our DFT code (170 atoms): 19 s on one H200.", "HSE06 electron–phonon couplings with the band edges in our DFT code (170 atoms): 254 s on one H100.", "DD-r²SCAN in our DFT code: both charges' relaxations, the points of both curves, and the searches for lower electronic states (170 atoms): 624 s on one H100.", "DD-r²SCAN relaxation of the perfect supercell, and band edges in the primitive cell, in our DFT code (170 atoms): 17 s on one H200.", "HISS in our DFT code: both charges' relaxations, the points of both curves, and the searches for lower electronic states (170 atoms): 602 s on one H100.", "HISS relaxation of the perfect supercell, and band edges in the primitive cell, in our DFT code (170 atoms): 51 s on one H200.", "r²SCAN in our DFT code: both charges' relaxations, the points of both curves, and the searches for lower electronic states (170 atoms): 2,691 s on 32 vCPUs (AMD EPYC 9755).", "r²SCAN relaxation of the perfect supercell, and band edges in the primitive cell, in our DFT code (170 atoms): 20 s on 32 vCPUs (AMD EPYC)."]}